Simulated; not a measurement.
{"formula": "Li2NpSnBr8", "space_group": "P-1", "property": "relaxed structure and formation energy", "method": {"name": "r²SCAN+rVV10", "program": "dft", "known_error": "On compounds of Pa to Cm in our tests, with or without rVV10, it missed over 50 measured formation enthalpies by 0.07 to 0.08 eV per atom and 147 volumes by 2.2% on average."}, "notes": ["A learned potential took the relaxation's first steps, and DFT finished it. No distortion of lower symmetry was looked for, except any that an order of spins or orbitals brings, so the crystal may be unstable against one.", "The values with spin–orbit coupling rest on a further run, with no atom moved and the spins started along c. All the others leave it out. With Pa to Cm we haven't tested the coupling's effect on the formation energy against measurement, and it can differ much between functionals and between programs.", "The hull is built from a list of measured and predicted phases of these elements, in the same method. Most of those were relaxed by a learned potential and then loosely by DFT, which in a few left the potential's cell as it was.", "In our tests the cohesive energies of Th to Cm missed by up to 1 eV per atom.", "A label such as Br1 counts that element's sites, in the structure's order.", "Our list of phases has no other structure of this formula, so none was compared.", "A partly filled 5f shell has several states in r²SCAN, and a calculation can end in one that is up to 0.1 eV per atom above the lowest, with another gap and another ranking of the magnetic orders.", "The moments on neptunium are the spins alone, without the orbital moment, which opposes the spin and is usually as large or larger. The real moments on neptunium, and their order, may be quite different, or they may vanish.", "Neptunium has no stable isotope, so this crystal is radioactive.", "r²SCAN+rVV10 can choose the wrong magnetic order, or give one to a crystal that really has none."], "caution": "Some of these results are doubtful; see the notes after them.", "values": {"formation_energy_eV_per_atom": -1.435, "energy_above_hull_meV_per_atom": 62, "cohesive_energy_eV_per_atom": 3.39, "band_gap_eV": 0.94, "gap_is_direct": true, "least_direct_gap_eV": 0.94, "density_g_per_cm3": 4.51, "volume_Å3_per_atom": 30.99, "magnetic_order": "ferromagnetic", "kind_of_order_is_decided_in_this_method": false, "net_moment_μB_per_formula_unit": 3.0, "formation_energy_with_spin_orbit_eV_per_atom": -1.428, "band_gap_with_spin_orbit_eV": 0.92, "dimensions_of_bonding": 3, "is_polar": false, "nearest_neighbours_Å": {"Li–Br": 2.49, "Np–Br": 2.73, "Sn–Br": 2.91}, "neighbours": {"Li": "4 Br at 2.49 to 2.63 Å [LiBr₄, with angles of 99 to 131°]", "Np": "6 Br (2 at 2.73, 2 at 2.76 and 2 at 2.83 Å) [NpBr₆ octahedron, angles 87 to 93°]", "Sn": "6 Br (2 at 2.91, 2 at 2.98 and 2 at 3.02 Å) [SnBr₆ octahedron, angles 80 to 100°]", "Br1": "1 Li at 2.63 Å, 1 Np at 2.83 Å and 1 Sn at 3.02 Å", "Br2": "1 Np at 2.76 Å and 1 Sn at 2.98 Å", "Br3": "1 Li at 2.53 Å and 1 Np at 2.73 Å", "Br4": "2 Li at 2.49 and 2.51 Å (81° apart) and 1 Sn at 2.91 Å"}, "shortest_distances_of_other_pairs_Å": {"Li–Li": 3.24}, "lowest_mixture_of_other_formulas": [{"formula": "Li2SnBr6", "space_group": "P-31m", "share_of_atoms": 0.375, "formation_energy_eV_per_atom": -1.208, "structure_is_by_analogy": true}, {"formula": "NpBr3", "space_group": "P6_3/m", "share_of_atoms": 0.333, "formation_energy_eV_per_atom": -1.952, "structure_is_from": "the Materials Project"}, {"formula": "LiBr", "space_group": "Fm-3m", "share_of_atoms": 0.167, "formation_energy_eV_per_atom": -1.736, "structure_is_from": "the Materials Project"}, {"formula": "SnBr2", "space_group": "Pnma", "share_of_atoms": 0.125, "formation_energy_eV_per_atom": -0.832, "structure_is_from": "the Materials Project"}], "energy_above_that_mixture_meV_per_atom": 62}, "structure": {"cell": {"a": 6.749, "b": 6.845, "c": 8.657, "alpha": 72.19, "beta": 89.88, "gamma": 78.15}, "sites": [["Li", "2i", 0.4596, 0.3467, 0.6753], ["Np", "1a", 0, 0, 0], ["Sn", "1b", 0, 0, 0.5], ["Br", "2i", 0.0953, 0.2649, 0.7013], ["Br", "2i", 0.1226, 0.233, 0.1767], ["Br", "2i", 0.3802, 0.7517, 0.0404], ["Br", "2i", 0.4088, 0.739, 0.57]], "relaxed_in": "r²SCAN+rVV10", "before_relaxation": {"source": "a calculated one from the Alexandria database", "space_group": "P-1", "cell": {"a": 7.005, "b": 7.234, "c": 8.802, "alpha": 72.79, "beta": 89.72, "gamma": 77.89}, "sites": [["Li", "2i", 0.4583, 0.352, 0.6737], ["Np", "1a", 0, 0, 0], ["Sn", "1b", 0, 0, 0.5], ["Br", "2i", 0.1169, 0.235, 0.7093], ["Br", "2i", 0.122, 0.2155, 0.1798], ["Br", "2i", 0.3622, 0.7483, 0.052], ["Br", "2i", 0.3889, 0.7292, 0.5638]]}}, "notes_on_the_results": {"notes": ["Another state ties with parallel spins, which are shown by convention.", "The lowest orders that were compared lie within 1 meV per magnetic atom of each other, so in this method the crystal would order only below about 10 K, if at all, unless other pairs of spins couple more strongly.", "Through its 4 Br, Li shares an edge with 1 Li, and corners with 2 Np and 3 Sn. Through its 6 Br, Np shares edges with 2 Sn, and corners with 4 Li. Through its 6 Br, Sn shares edges with 2 Np, and corners with 6 Li.", "The formation energy is relative to bcc Li, α-Np, grey Sn and solid Br₂.", "The magnetic order is undecided, since the lowest states are too close to rank with confidence.", "The band gap is direct, at the zone-boundary point k = (0.5, 0, −0.5). Both edges of the gap belong to the majority spin. The conduction bands are as low at a point near k = (0.54, 0.29, −0.25), to within 0.01 eV. r²SCAN puts the filled 5f levels of neptunium too high and the empty ones too low, so the real gap may be much wider than r²SCAN's, as it was by 1.5 to 2 eV in our tests of three dioxides. Here k is in the reciprocal axes of the conventional cell."]}, "run_times": {"relaxation_and_ground_state": ["The learned potential PET-OMat, first guess at the structure, which DFT may not use (12 atoms): 10 s on 4 vCPUs (AMD EPYC).", "r²SCAN+rVV10 single point, 16 runs (spin-polarised): from 12 s (12 atoms, 48 k-points, light settings) to 2.2 min (12 atoms, 120 k-points) on 16 vCPUs, summing to 17 min.", "r²SCAN+rVV10 single point (12 atoms, 40 k-points, light settings): 4.2 min on 4 vCPUs (Intel Xeon).", "r²SCAN+rVV10 relaxation, 2 runs (12 atoms, spin-polarised): 1.8 min (60 k-points, 2 steps) and 2.5 min (24 k-points, 7 steps) on 16 vCPUs (Intel Xeon).", "r²SCAN+rVV10 single point with band energies, 3 runs (12 atoms, spin-polarised): from 93 s (40 k-points, bands at 18 k-points) to 2.2 min (120 k-points, bands at 29 k-points) on 16 vCPUs (Intel Xeon), summing to 5.5 min.", "r²SCAN+rVV10+SOC single point with band energies (12 atoms, 40 k-points, bands at 18 k-points): 3.1 min on 16 vCPUs (Intel Xeon).", "Together these used 8.4 vCPU-hours."]}}